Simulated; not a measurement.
{"formula": "FeNiPt", "space_group": "C2", "property": "band gap", "method": {"name": "HSE06, without phonons or spin–orbit coupling", "program": "dft", "known_error": "In our tests HSE06 closed several narrow gaps, of up to 0.3 eV, and an optical one of 0.75 eV. A zero can also be false where the real crystal has a lower symmetry."}, "notes": ["The remaining notes are on the crystal's structure and ground state.", "r²SCAN puts the magnetic metals Cr, Fe and Co too low in energy beside many of their compounds, so one that has been made can seem unstable, most of all where that element is among its competing phases.", "r²SCAN can give a metal moments that are too large, or that the real one lacks, and can choose the wrong order."], "values": {"band_gap_eV": 0.0}, "structure": {"cell": {"a": 4.554, "b": 7.839, "c": 4.605, "beta": 110.73}, "sites": [["Fe", "2a", 0, 0, 0], ["Fe", "2b", 0, 0.1878, 0.5], ["Ni", "2a", 0, 0.3322, 0], ["Ni", "2b", 0, 0.5105, 0.5], ["Pt", "2a", 0, 0.662, 0], ["Pt", "2b", 0, 0.8528, 0.5]], "relaxed_in": "r²SCAN", "starting_structure": "a calculated one from the Alexandria database"}, "ground_state": {"method": "r²SCAN", "program": "dft", "energy_above_hull_meV_per_atom": 53, "band_gap_eV": 0.0, "band_gap_with_spin_orbit_eV": 0.0, "magnetic_order": "ferromagnetic"}, "notes_on_the_results": {"notes": ["Neither spin has a gap at the Fermi level in HSE06."]}, "run_times": {"this_property": ["HSE06 single point with band energies (6 atoms, 6×6×6 k-mesh, bands at 9 k-points, spin-polarised): 88 s on 16 vCPUs (AMD EPYC).", "HSE06 single point (6 atoms, 6×6×6 k-mesh, spin-polarised): 41 s on 16 vCPUs (AMD EPYC).", "Together these used 34 vCPU-minutes."]}}